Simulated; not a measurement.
{"formula": "SrSO4", "space_group": "Pnma", "property": "the formation energy and the cohesive energy", "method": {"name": "the RPA on formation and cohesion, starting from the crystal as relaxed in r²SCAN", "program": "VASP 6.6.1", "as_run": ["VASP calculated the energy by the RPA, with exact exchange, on r²SCAN's orbitals, for the structure that r²SCAN relaxed, and moved no atom."], "by_quantity": ["formation energy, cohesive energy: RPA"], "in_general": "Exact exchange plus correlation in the random-phase approximation (RPA), on r²SCAN's orbitals, for the relaxed crystal, its elements and most free atoms, without vibrations. It takes metals and magnets. In our tests it missed 41 measured formation enthalpies by 0.05 eV per atom on average, and r²SCAN by 0.07. Twelve light insulators' cohesive energies were 0.1 to 0.4 eV per atom below the measurements in Goldzak et al. (2022). VASP gives the exchange and correlation energies. In a second check, our DFT code repeats them for the crystal and most elements, but no free atom. Our own scripts combine and extrapolate runs with several cutoffs, k-meshes, boxes and frozen cores.", "caveats": ["In our tests the RPA bound most nonmagnetic oxides and fluorides too weakly, usually by under 0.1 eV per atom, and at worst by about 0.2.", "The error is judged from the changes with the k-mesh and from tests against a second program. The cohesive energy's error also has an allowance for the free atoms, which is largest, and partly a guess, for an open d shell. Both errors leave out the RPA's own error.", "The RPA's orbitals, r²SCAN's and not PBEsol's, were chosen here partly because they matched measured energies and volumes slightly better, in tests that may have included this crystal."]}, "notes": ["VASP calculated the energy by the RPA, with exact exchange, on r²SCAN's orbitals, for the structure that r²SCAN relaxed, and moved no atom.", "The error is judged from the changes with the k-mesh and from tests against a second program. The cohesive energy's error also has an allowance for the free atoms, which is largest, and partly a guess, for an open d shell. Both errors leave out the RPA's own error. Between two forms of one formula the elements cancel, which usually leaves an error of 0.01 to 0.025 eV per atom. The calculations went as far as 16 k-points for SrSO₄."], "structure": {"cell": {"a": 8.361, "b": 5.353, "c": 6.884}, "sites": [["Sr", "4c", 0.1838, 0.25, 0.1572], ["S", "4c", 0.0629, 0.25, 0.6842], ["O", "4c", 0.1952, 0.25, 0.5421], ["O", "4c", 0.4057, 0.25, 0.9095], ["O", "8d", 0.0781, 0.0249, 0.8104]], "relaxed_in": "r²SCAN", "starting_structure": "a measured one from the Crystallography Open Database"}, "values": {"formation_energy_by_the_RPA_in_eV_per_atom": -2.42, "cohesive_energy_by_the_RPA_in_eV_per_atom": 4.77}, "notes_on_the_results": {"notes": ["Formation energy by the RPA: −2.42 ± 0.03 eV per atom, from fcc Sr (space group Fm-3m), orthorhombic S₈ (space group Fddd) and O₂ molecules, whose energies were found beforehand. That form of S is over our size limit for this set-up of the RPA, so its energy is taken as that of rhombohedral S₆ (space group R-3), less the 40 meV per atom by which r²SCAN+rVV10 puts that above it. Solid Sr and S are as r²SCAN+rVV10 relaxed them.", "r²SCAN itself gives a formation energy of −2.422 eV per atom. In our tests the RPA bound most nonmagnetic oxides and fluorides too weakly, usually by under 0.1 eV per atom, and at worst by about 0.2.", "Cohesive energy by the RPA: 4.77 ± 0.05 eV per atom, from free atoms, without zero-point motion. For comparison, it gives 1.53 for fcc Sr, 2.73 for orthorhombic S₈ and 2.46 for O₂ molecules, in eV per atom.", "r²SCAN itself gives a cohesive energy of 5.11 eV per atom. On the same structure as the RPA, exact exchange alone gives 2.8 eV per atom."], "on_the_method": {"uncertainty_of_the_calculation": {"formation energy": "0.03 eV per atom", "cohesive energy": "0.05 eV per atom"}}}, "run_times": {"this_calculation": ["Choice of k-meshes: 2 s on 4 vCPUs (AMD EPYC).", "VASP, r²SCAN ground state, 4 runs (24 atoms): from 33 s (2 k-points) to 5.1 min (6×6×6 k-mesh) on 16 vCPUs, summing to 8.4 min.", "VASP, RPA@r²SCAN total energy with its ground state (24 atoms, 2 k-points, 540 eV cutoff, all bands, 360 eV response cutoff): 96 min on 32 vCPUs (Intel Xeon).", "VASP, RPA@r²SCAN total energy at reduced cutoffs with its ground state (24 atoms, 2 k-points, 400 eV cutoff, bands to 220 eV, 150 eV response cutoff): 4.7 min on 16 vCPUs (Intel Xeon).", "VASP, RPA@r²SCAN total energy at reduced cutoffs with its ground state, 2 runs (24 atoms, 400 eV cutoff, bands to 220 eV, 150 eV response cutoff): 25 min (2×2×2 k-mesh) and 96 min (16 k-points) on 32 vCPUs.", "Together these used 120 vCPU-hours."]}}